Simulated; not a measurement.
{"step": "CH3NC(CH3)NCH2O* → CH3NC(CH3)NCHO* + H*", "face": "Cu(111)", "about": "Part of a network of reactions for the thermal atomic layer deposition of Cu on itself. The slab was cut from the crystal at rev-vdW-DF2's lattice (a = 3.608 Å), and is 6.2 Å thick, with its lowest 50% of atoms held. In rev-vdW-DF2's tests of this slab with Cl, CO and an adatom, a finer k-mesh than the energies' moved an energy of adsorption by up to 0.02 eV (1.4%), a wider cell (where the site was the same) by 0.03 eV (2.2%), and more held layers by 0.04 eV (3.0%), where the percentages are of those energies' mean size.", "method": "Plane-wave PAW DFT in our DFT code. rev-vdW-DF2 made the structures and vibrations, from starts that learned potentials proposed, and r²SCAN+rVV10, optB88-vdW and RPBE are single points on those structures. optB88-vdW is close kin to rev-vdW-DF2, so their agreement shows little, and RPBE has no dispersion, so it binds large fragments too weakly. A star marks what is adsorbed. Each fragment is alone in its cell on a clean face, where a film that grows is crowded and rough. Energies are electronic, with no zero-point energy unless they say so. The slab is Cu64, with its lowest 32 atoms held, in a cell of 0.90 nm² by 25 Å, with a dipole correction. Its k-mesh is 2×2 shifted for structures and 4×4 shifted for energies, which are extrapolated from a Gaussian smearing of 0.2 eV. Each energy had a search for lower electronic states. rev-vdW-DF2's also tested for a magnet, and the other methods have spin only where it found one. Wavenumbers are with the slab held still, so by the reduced mass the stretch of a bond to one of its atoms is too low, by up to about half where that atom is much the lighter. Reactants and products are each at their lowest found, and apart, from runs that aren't among those timed here. Atoms count as bonded within 1.22 times the sum of their covalent radii plus 0.1 Å, and hollows of different stacking aren't told apart.", "search": "The learned potential PET-MAD began 18 scans and 40 guesses with the bonds half made, and refined the lowest, which it also tried at 24 other places. Another learned potential climbed from 32 copies of the lowest tops. DFT tried 4 of the lowest paths, and a lower one may exist. Moves between sites and conformers are taken to be faster than the step. One calculator jumped between all these structures, which is the likely cause of any warning on its trajectory's energy.", "known_errors": ["Against 15 barriers of small molecules on Ru, Rh, Ir and NiAl, derived from measurements (three are those of functionals that match molecular beams, one of them RPBE), the mean absolute error was 0.41 eV (46% of the mean size) in rev-vdW-DF2, 0.50 (55%) in r²SCAN+rVV10, 0.35 (39%) in optB88-vdW and 0.16 (18%) in RPBE. On average rev-vdW-DF2 put the 7 from the gas 0.56 eV (77%) too low, the 5 splittings on the surface 0.29 eV (31%) too low and the 3 recombinations 0.28 eV (22%) too high. In rev-vdW-DF2, 29 differences between them of over 0.2 eV (0.87 on average) were 58% off, and 86% had the right sign. So rev-vdW-DF2 missed our pass mark (0.2 eV and 25%, with differences under 50% off and 85% right in sign). RPBE met it. Trends between faces are barely tested. No measured case had a halogen, a precursor or a large ligand, or was on Mo or a silicide.", "A random 162 steps were searched again on PET-MAD alone, about three times as hard and from another seed. In rev-vdW-DF2 its top was over 0.1 eV lower (about 14% of a typical barrier) in 24, and that much higher in 11. Only 10 of the lower ones were converged saddles that lead to the products, and those were at most 0.5 eV lower.", "As a test of the program alone, VASP made r²SCAN+rVV10 single points on the same structures for 1099 steps of smaller fragments without spin. Its barriers differed from our DFT code's by a mean 0.004 eV (0.6% of their mean size), and by at most 0.03."], "outcome": "The top is a saddle that was converged on DFT's forces, with a negative curvature along its mode. DFT relaxations from its two sides gave the structures before and after it. Those could stop at 0.05 eV/Å, so either may be a shelf and no true minimum.", "top_above_the_reactants_eV": {"rev-vdW-DF2": 0.81, "r²SCAN+rVV10": 0.88, "optB88-vdW": 0.84, "RPBE": 0.8, "range": "0.08 eV, 10% of their mean size (0.07 eV without RPBE)"}, "reaction_energy_eV": {"rev-vdW-DF2": -0.34, "r²SCAN+rVV10": -0.35, "optB88-vdW": -0.32, "RPBE": -0.48, "range": "0.16 eV, 43% of their mean size (0.03 eV without RPBE)", "signs": "agree"}, "rates": {"about": "By transition-state theory, at kT/h over the highest in free energy of the top and the two sides, with no tunnelling, diffusion or count of equivalent paths. Where two fragments meet, a constant is per site, and is to be multiplied by both coverages. The adsorbate's atoms vibrate harmonically on a rigid slab, with imaginary modes and those under 50 cm⁻¹ raised to that, which understates the entropy of what is loosely bound.", "°C": [200, 300, 400], "forward": {"rev-vdW-DF2_zero_point_change_to_the_top_eV": -0.16, "rev-vdW-DF2_prefactor_over_the_top_at_300_°C_per_s": "8.4e+12", "log10_rate_constant_per_s": {"rev-vdW-DF2": [5.9, 7.2, 8.1], "r²SCAN+rVV10": [5.2, 6.6, 7.6], "optB88-vdW": [5.6, 7.0, 7.9], "RPBE": [6.1, 7.3, 8.2], "range": [0.9, 0.7, 0.6], "range_without_RPBE": [0.7, 0.6, 0.5]}}, "backward": {"rev-vdW-DF2_zero_point_change_to_the_top_eV": -0.04, "rev-vdW-DF2_prefactor_over_the_top_at_300_°C_per_s": "5.4e+12", "log10_rate_constant_per_s": {"rev-vdW-DF2": [0.9, 3.0, 4.5], "r²SCAN+rVV10": [0.1, 2.3, 3.9], "optB88-vdW": [0.8, 2.9, 4.4], "RPBE": [-0.5, 1.8, 3.5], "range": [1.4, 1.2, 1.0], "range_without_RPBE": [0.8, 0.7, 0.6]}}}, "in_rev-vdW-DF2": {"apart": {"CH3NC(CH3)NCH2O*": "N to 1 Cu (×2); O to 2 Cu", "CH3NC(CH3)NCHO*": "N to 1 Cu (×2); O to 1 Cu", "H*": "H to 3 Cu"}, "along_the_path": {"before": {"eV_against_the_top_on_the_structures_mesh": -0.76, "parting_C12–H13_Å": 1.11, "bonded": "N to 1 Cu (×2); O to 2 Cu"}, "top": {"eV_against_the_top_on_the_structures_mesh": 0.0, "parting_C12–H13_Å": 1.58, "bonded": "N to 1 Cu (×2); H to 1 Cu; O to 1 Cu"}, "after": {"eV_against_the_top_on_the_structures_mesh": -1.21, "parting_C12–H13_Å": 4.05, "bonded": "N to 1 Cu (×2); H to 3 Cu; O to 1 Cu"}}, "at_the_top": {"bonds_to_the_slab_Å": {"N5–Cu(s)": [2.0], "N11–Cu(s)": [1.96], "H13–Cu(s)": [1.63], "O15–Cu(s)": [1.97]}, "own_bonds_Å": {"C1–N5": 1.46, "N5–C6": 1.32, "C6–C7": 1.51, "C6–N11": 1.35, "N11–C12": 1.4, "C12–O15": 1.3}, "bader_charge_e": -0.88, "bader_charges_e": {"C1": 0.33, "N5": -1.1, "C6": 1.02, "C7": 0.01, "N11": -1.12, "C12": 1.12, "O15": -1.12}, "work_function_eV": {"clean": 5.02, "with_it": 3.91}, "d_band_centre_of_the_bonded_atoms_when_clean_eV": -2.44, "largest_move_of_a_slab_atom_Å": 0.17, "wavenumbers_cm-1": "858i 42 67 86 95 131 156 200 204 266 286 333 386 442 519 556 570 660 775 838 960 1004 1013 1031 1070 1112 1169 1265 1340 1348 1364 1385 1410 1422 1433 1443 1455 1501 2897 2936 2945 2962 2968 3018 3071", "structure_Å": "C1 0.00 0.00 2.96; H2 -0.69 0.31 3.76; H3 0.18 0.88 2.32; H4 0.97 -0.29 3.41; N5 -0.57 -1.07 2.13; C6 -0.93 -2.21 2.70; C7 -0.65 -2.49 4.15; H8 -1.50 -3.00 4.62; H9 -0.45 -1.58 4.72; H10 0.23 -3.15 4.25; N11 -1.56 -3.14 1.94; C12 -1.74 -4.46 2.37; H13 -0.52 -5.17 1.66; H14 -1.36 -4.70 3.38; O15 -2.78 -5.12 2.00; Cu(s) -0.61 -0.73 0.17; Cu(s) -1.92 -2.90 0.03; Cu(s) -0.51 -5.20 0.03; Cu(s) -3.21 -5.16 0.09"}}, "run_times": ["a search for a fragment's poses with the learned potential PET-MAD (79 atoms): 834 s on 16 vCPUs (AMD EPYC).", "a search for a step's saddles with the learned potential PET-MAD (79 atoms): 1,189 s on 16 vCPUs (Intel Xeon).", "rev-vdW-DF2 search for a saddle and its ends in our DFT code, with the learned potential PET-MAD choosing the steps, 2 runs (79 atoms): 774 to 1,244 s each on 16 vCPUs (AMD EPYC, Intel Xeon).", "rev-vdW-DF2 relaxation of a slab in our DFT code (64 atoms): 33 s on 16 vCPUs (AMD EPYC).", "rev-vdW-DF2 single point on a slab in our DFT code, with a search for lower electronic states, 3 runs (64 to 79 atoms): 22 to 385 s each on 16 vCPUs (AMD EPYC).", "r²SCAN+rVV10 single point on a slab in our DFT code, with a search for lower electronic states, 2 runs (64 to 79 atoms): 210 to 1,086 s each on 16 vCPUs (AMD EPYC, Intel Xeon).", "optB88-vdW single point on a slab in our DFT code, with a search for lower electronic states, 2 runs (64 to 79 atoms): 73 to 95 s each on 16 vCPUs (AMD EPYC, Intel Xeon).", "RPBE single point on a slab in our DFT code, with a search for lower electronic states, 2 runs (64 to 79 atoms): 50 to 81 s each on 16 vCPUs (AMD EPYC, Intel Xeon).", "searches for saddles and their ends with a learned potential, and not DFT (79 atoms): 20 s on one shared H100.", "rev-vdW-DF2 force constants of an adsorbate by finite differences in our DFT code, 3 runs (79 atoms): 546 to 891 s each on 16 vCPUs (AMD EPYC, Intel Xeon)."]}